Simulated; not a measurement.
{"formula": "MgCdTe2", "space_group": "Pmn2_1", "property": "Seebeck coefficient against doping and temperature", "of": {"carriers": "holes"}, "method": {"name": "Boltzmann equation at a constant relaxation time, on r²SCAN's bands with spin–orbit coupling and without rVV10", "program": "The DFT code and BoltzTraP2 26.3.1"}, "notes": ["BoltzTraP2 interpolated the bands from 111 k-points that symmetry leaves distinct, and misses further points near the edges by about 2 meV.", "Each mass is that of one parabolic band with as many holes and the same conductivity or Seebeck coefficient.", "The values without an axis are for grains of all orientations side by side.", "While one sign of carrier conducts, the coefficient depends on how the relaxation time changes with energy, and not on its length. The second set of values has scattering in proportion to the density of states, which in doped crystals missed measurements by more, nearly always falling short, and sometimes had the wrong sign.", "The highest power factor is sought among the dopings of 10¹⁷ to 10²¹ per cm³ that give the coefficient the carriers' own sign, and leave the Fermi level within 0.5 eV of the gap.", "Doping only moves the Fermi level in the static crystal's bands, which is crude at 10²¹ per cm³. Phonon drag and polarons are left out, and whether the crystal can be so doped or so heated isn't calculated.", "The remaining notes are on the crystal's structure and ground state.", "The gap in r²SCAN+rVV10 is typically 20 to 30% too narrow, by our tests.", "With spin–orbit coupling a gap in r²SCAN+rVV10 is usually too narrow, so it needn't be nearer the real one than the gap without."], "caution": "Some of these results are doubtful; see the notes after them.", "structure": {"cell": {"a": 4.587, "b": 7.908, "c": 7.498}, "sites": [["Mg", "2a", 0, 0.0815, 0], ["Cd", "2a", 0, 0.4142, 0.4996], ["Te", "2a", 0, 0.0777, 0.372], ["Te", "2a", 0, 0.4134, 0.8768]], "relaxed_in": "r²SCAN+rVV10", "starting_structure": "a calculated one from the Alexandria database"}, "values": {"net_doping_per_cm3": [1e+18, 1e+19, 1e+20, 1e+21], "seebeck_coefficient_microvolt_per_K": {"300 K": [465, 278, 135, 38], "600 K": [596, 399, 217, 72], "900 K": [658, 460, 268, 101]}, "seebeck_coefficient_with_scattering_by_density_of_states_microvolt_per_K": {"300 K": [361, 178, 70, 23], "600 K": [498, 304, 142, 43], "900 K": [575, 378, 196, 60]}, "seebeck_coefficient_by_axis_microvolt_per_K": {"a": {"300 K": [440, 252, 118, 39], "600 K": [576, 381, 206, 73], "900 K": [648, 451, 262, 104]}, "b": {"300 K": [476, 289, 140, 32], "600 K": [597, 401, 215, 66], "900 K": [653, 455, 262, 94]}, "c": {"300 K": [516, 325, 156, 40], "600 K": [623, 425, 234, 74], "900 K": [673, 475, 280, 102]}}, "conductivity_over_relaxation_time_1e18_per_ohm_m_s": {"300 K": [0.037, 0.36, 3.0, 26], "600 K": [0.031, 0.3, 2.9, 25], "900 K": [0.028, 0.28, 2.7, 24]}, "conductivity_over_relaxation_time_by_axis_1e18_per_ohm_m_s": {"a": {"300 K": [0.06, 0.56, 3.9, 31], "600 K": [0.041, 0.4, 3.6, 30], "900 K": [0.035, 0.35, 3.3, 28]}, "b": {"300 K": [0.027, 0.26, 2.4, 19], "600 K": [0.024, 0.24, 2.3, 18], "900 K": [0.022, 0.22, 2.1, 17]}, "c": {"300 K": [0.024, 0.25, 2.7, 28], "600 K": [0.027, 0.27, 2.8, 27], "900 K": [0.028, 0.28, 2.8, 26]}}, "fermi_level_below_the_valence_band_top_eV": {"300 K": [-0.07, -0.01, 0.08, 0.29], "600 K": [-0.21, -0.09, 0.04, 0.29], "900 K": [-0.38, -0.2, -0.01, 0.27]}, "conductivity_mass_in_electron_masses": {"300 K": [0.76, 0.79, 0.93, 1.1], "600 K": [0.92, 0.93, 0.97, 1.1], "900 K": [1.0, 1.0, 1.0, 1.2]}, "seebeck_mass_in_electron_masses": {"300 K": [0.8, 0.85, 1.1, 1.3], "600 K": [1.1, 1.1, 1.2, 1.2], "900 K": [1.2, 1.2, 1.2, 1.2]}, "highest_power_factor_over_relaxation_time_1e10_W_per_m_K2_s": {"300 K": 6.0, "600 K": 17, "900 K": 28}, "doping_at_that_power_factor_per_cm3": {"300 K": 2e+20, "600 K": 3e+20, "900 K": 5e+20}, "seebeck_coefficient_at_that_power_factor_microvolt_per_K": {"300 K": 101, "600 K": 133, "900 K": 152}, "gap_of_these_bands_eV": 1.83}, "ground_state": {"method": "r²SCAN+rVV10", "program": "dft", "energy_above_hull_meV_per_atom": 3, "magnetic_order": "none"}, "notes_on_the_results": {"notes": ["The bands have a gap of 1.83 eV, against a gap of 2.06 eV without spin–orbit coupling.", "Within 0.3 eV of their top, the valence bands have maxima at Γ (one valley) and at Γ (one valley, 0.07 eV lower)."], "on_the_method": {"known_error": "In our only tests with gaps over 1 eV in r²SCAN, on three oxides and TiCoSb, whose gaps reach 2.2 eV, it fell short of all 14 measured coefficients, typically by a third."}}, "run_times": {"this_property": ["r²SCAN single point, 2 runs (8 atoms): 7 s (45 k-points) and 14 s (144 k-points) on 4 vCPUs (AMD EPYC).", "r²SCAN single point with band energies, 2 runs (8 atoms, 45 k-points): 6 s (bands at 4 k-points) and 11 s (bands at 48 k-points) on 4 vCPUs (AMD EPYC).", "r²SCAN+SOC single point with band energies, 4 runs (8 atoms, 45 k-points): from 15 s (bands at 9 k-points) to 58 s (bands at 60 k-points) on 16 vCPUs (AMD EPYC), summing to 2.0 min.", "BoltzTraP2, band interpolation and Boltzmann transport (8 atoms, 16 bands, 111 irreducible k-points): 13 s on 4 vCPUs (AMD EPYC).", "BoltzTraP2, band interpolation and search for valleys (8 atoms, 16 bands, 111 irreducible k-points): 9 s on 4 vCPUs (AMD EPYC).", "Together these used 37 vCPU-minutes."]}}